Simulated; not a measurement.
{"formula": "MgPdCuSi", "space_group": "F-43m", "property": "Bader charges", "method": {"name": "r²SCAN, with Bader's analysis of the density", "program": "our DFT code", "known_error": "In our tests on over 100 crystals, our DFT code's and VASP's mean charges of an element differed by 0.01 e in the median, and by about 0.3 e at most, in perchlorates, where our DFT code's match a calculation with all the electrons."}, "notes": ["A Bader charge is not an oxidation state: in a salt it's usually smaller, and in an alloy it also counts how the atoms share the space.", "Our own script averages the atoms' charges, and gives any maximum of the density on a bond between two like atoms of a non-metal or metalloid to those atoms.", "Electrons between the atoms, as in an electride, count as an atom's unless the density has a maximum there."], "values": {"mean_charges_e": {"Mg": 1.62, "Pd": -1.12, "Cu": -0.3, "Si": -0.2}, "mean_basin_volumes_Å3": {"Mg": 5.0, "Pd": 19.8, "Cu": 14.3, "Si": 16.1}}, "structure": {"cell": {"a": 6.046}, "sites": [["Mg", "4a", 0, 0, 0], ["Pd", "4c", 0.25, 0.25, 0.25], ["Cu", "4d", 0.75, 0.75, 0.75], ["Si", "4b", 0.5, 0.5, 0.5]], "relaxed_in": "r²SCAN", "starting_structure": "a calculated one from the Open Quantum Materials Database"}, "ground_state": {"method": "r²SCAN", "program": "our DFT code", "energy_above_hull_meV_per_atom": 117, "magnetic_order": "none"}, "run_times": {"this_property": ["Our DFT code, r²SCAN single point with Bader charges (4 atoms, 16×16×16 k-mesh): 14 s on 4 vCPUs (AMD EPYC)."]}}